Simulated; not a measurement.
{"formula": "C18H26K2N2O4S4", "space_group": "P-1", "property": "electric field gradients and quadrupole couplings", "method": {"name": "r²SCAN+rVV10", "program": "dft", "known_error": "In our tests on 74 crystals, 83 quadrupole couplings of various elements lay typically 10% from the measured ones, and within 25% four times in five, though small ones can be far off."}, "notes": ["The gradients are for atoms at rest. Vzz is the tensor's principal value of largest size. A coupling is the size of eQVzz/h, for the isotope's tabulated quadrupole moment Q (Stone, IAEA, INDC(NDS)-0833, 2021). A site's number counts its element's sites in the structure's order.", "Our tests had no ²H, and no ¹⁴N in a molecule. Where water or a CH₃, NH₃ or NH₄ group turns, a measured coupling is an average, and can be far smaller.", "The remaining notes are on the crystal's structure and ground state.", "The gap in r²SCAN+rVV10 is typically 20 to 30% too narrow, by our tests."], "caution": "Some of these results are doubtful; see the notes after them.", "structure": {"cell": {"a": 6.333, "b": 7.98, "c": 12.025, "alpha": 102.23, "beta": 102.98, "gamma": 92.35}, "sites": [["K", "2i", 0.0852, 0.1778, 0.4068], ["C", "2i", 0.0129, 0.1233, 0.8259], ["C", "2i", 0.0903, 0.7952, 0.8654], ["C", "2i", 0.1142, 0.1442, 0.1378], ["C", "2i", 0.124, 0.6182, 0.888], ["C", "2i", 0.1526, 0.9812, 0.1567], ["C", "2i", 0.2163, 0.063, 0.828], ["C", "2i", 0.2553, 0.9005, 0.8483], ["C", "2i", 0.3383, 0.4711, 0.7554], ["C", "2i", 0.4951, 0.4282, 0.0326], ["O", "2i", 0.2807, 0.0052, 0.5639], ["O", "2i", 0.4746, 0.7033, 0.5418], ["N", "2i", 0.3237, 0.5493, 0.8649], ["H", "2i", 0.0164, 0.4699, 0.1646], ["H", "2i", 0.0187, 0.7516, 0.1923], ["H", "2i", 0.1306, 0.6232, 0.9806], ["H", "2i", 0.2442, 0.2269, 0.1266], ["H", "2i", 0.3119, 0.9348, 0.1595], ["H", "2i", 0.343, 0.1418, 0.8104], ["H", "2i", 0.3758, 0.1012, 0.6178], ["H", "2i", 0.3669, 0.9054, 0.5585], ["H", "2i", 0.343, 0.4258, 0.0604], ["H", "2i", 0.4131, 0.853, 0.8474], ["H", "2i", 0.3861, 0.621, 0.5658], ["H", "2i", 0.4519, 0.6622, 0.4564], ["H", "2i", 0.4968, 0.6952, 0.0256], ["S", "2i", 0.1248, 0.4709, 0.6393], ["S", "2i", 0.4293, 0.624, 0.2627]], "relaxed_in": "r²SCAN+rVV10", "starting_structure": "a measured one from the Crystallography Open Database"}, "values": {"sites": {"K": {"Vzz_1e21_V_per_m2": 1.52, "asymmetry": 0.17, "isotope": "39K", "quadrupole_coupling_size_MHz": 2.22, "highest_NQR_line_MHz": 1.12}, "C1": {"Vzz_1e21_V_per_m2": 2.92, "asymmetry": 0.06}, "C2": {"Vzz_1e21_V_per_m2": 2.91, "asymmetry": 0.39}, "C3": {"Vzz_1e21_V_per_m2": 2.6, "asymmetry": 0.16}, "C4": {"Vzz_1e21_V_per_m2": 3.03, "asymmetry": 0.49}, "C5": {"Vzz_1e21_V_per_m2": 3.11, "asymmetry": 0.13}, "C6": {"Vzz_1e21_V_per_m2": 3.22, "asymmetry": 0.04}, "C7": {"Vzz_1e21_V_per_m2": 2.64, "asymmetry": 0.16}, "C8": {"Vzz_1e21_V_per_m2": 2.7, "asymmetry": 0.49}, "C9": {"Vzz_1e21_V_per_m2": 3.02, "asymmetry": 0.44}, "O1": {"Vzz_1e21_V_per_m2": -14.0, "asymmetry": 0.85, "isotope": "17O", "quadrupole_coupling_size_MHz": 8.68, "highest_NQR_line_MHz": 2.35}, "O2": {"Vzz_1e21_V_per_m2": -13.8, "asymmetry": 0.82, "isotope": "17O", "quadrupole_coupling_size_MHz": 8.53, "highest_NQR_line_MHz": 2.32}, "N": {"Vzz_1e21_V_per_m2": -8.6, "asymmetry": 0.01, "Vzz_axis": "at 90° to its shortest bond (to C)", "isotope": "14N", "quadrupole_coupling_size_MHz": 4.25, "highest_NQR_line_MHz": 3.2}, "H1": {"Vzz_1e21_V_per_m2": 2.58, "asymmetry": 0.09, "isotope": "2H", "quadrupole_coupling_size_MHz": 0.178, "highest_NQR_line_MHz": 0.138}, "H2": {"Vzz_1e21_V_per_m2": 2.87, "asymmetry": 0.06, "isotope": "2H", "quadrupole_coupling_size_MHz": 0.199, "highest_NQR_line_MHz": 0.152}, "H3": {"Vzz_1e21_V_per_m2": 2.62, "asymmetry": 0.09, "isotope": "2H", "quadrupole_coupling_size_MHz": 0.181, "highest_NQR_line_MHz": 0.14}, "H4": {"Vzz_1e21_V_per_m2": 2.92, "asymmetry": 0.09, "isotope": "2H", "quadrupole_coupling_size_MHz": 0.202, "highest_NQR_line_MHz": 0.156}, "H5": {"Vzz_1e21_V_per_m2": 2.89, "asymmetry": 0.05, "isotope": "2H", "quadrupole_coupling_size_MHz": 0.2, "highest_NQR_line_MHz": 0.152}, "H6": {"Vzz_1e21_V_per_m2": 2.78, "asymmetry": 0.05, "isotope": "2H", "quadrupole_coupling_size_MHz": 0.192, "highest_NQR_line_MHz": 0.147}, "H7": {"Vzz_1e21_V_per_m2": 3.92, "asymmetry": 0.11, "isotope": "2H", "quadrupole_coupling_size_MHz": 0.271, "highest_NQR_line_MHz": 0.21}, "H8": {"Vzz_1e21_V_per_m2": 3.33, "asymmetry": 0.13, "isotope": "2H", "quadrupole_coupling_size_MHz": 0.23, "highest_NQR_line_MHz": 0.18}, "H9": {"Vzz_1e21_V_per_m2": 2.71, "asymmetry": 0.08, "isotope": "2H", "quadrupole_coupling_size_MHz": 0.187, "highest_NQR_line_MHz": 0.144}, "H10": {"Vzz_1e21_V_per_m2": 2.9, "asymmetry": 0.07, "isotope": "2H", "quadrupole_coupling_size_MHz": 0.201, "highest_NQR_line_MHz": 0.154}, "H11": {"Vzz_1e21_V_per_m2": 3.8, "asymmetry": 0.11, "isotope": "2H", "quadrupole_coupling_size_MHz": 0.263, "highest_NQR_line_MHz": 0.204}, "H12": {"Vzz_1e21_V_per_m2": 3.4, "asymmetry": 0.12, "isotope": "2H", "quadrupole_coupling_size_MHz": 0.235, "highest_NQR_line_MHz": 0.183}, "H13": {"Vzz_1e21_V_per_m2": 2.71, "asymmetry": 0.08, "isotope": "2H", "quadrupole_coupling_size_MHz": 0.187, "highest_NQR_line_MHz": 0.144}, "S1": {"Vzz_1e21_V_per_m2": 20.5, "asymmetry": 0.78, "isotope": "33S", "quadrupole_coupling_size_MHz": 34.5, "highest_NQR_line_MHz": 18.9}, "S2": {"Vzz_1e21_V_per_m2": 20.3, "asymmetry": 0.6, "isotope": "33S", "quadrupole_coupling_size_MHz": 34.1, "highest_NQR_line_MHz": 18.0}}}, "ground_state": {"method": "r²SCAN+rVV10", "program": "dft", "energy_above_hull_meV_per_atom": 121, "magnetic_order": "none"}, "notes_on_the_results": {"notes": ["By Löwdin's projections, N's p orbital along the axis of Vzz holds 1.56 electrons, and the two across it 1.17 each on average. These counts move charge from anions to cations, so they compare only between sites with like neighbours, and to about 0.03 electron. In our tests such counts followed large changes of a gradient, but not always those of about 10%.", "Where the asymmetry is near 1, Vzz's sign and axis say little."]}, "run_times": {"this_property": ["r²SCAN+rVV10 single point with electric field gradients (56 atoms, 72 k-points): 21 s on 16 vCPUs (AMD EPYC).", "r²SCAN+rVV10 single point (56 atoms, 72 k-points): 34 s on 16 vCPUs (AMD EPYC).", "Together these used 15 vCPU-minutes."]}}